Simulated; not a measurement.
{"formula": "EuZn11", "space_group": "I4_1/amd", "property": "plasma frequency and Fermi velocity", "method": {"name": "r²SCAN", "program": "The DFT code and BoltzTraP2 26.3.1", "known_error": "In our tests on 28 metals, its plasma frequencies missed the measured ones by 13% in the median and were mostly too high, most of all in the magnets Fe and FeSn, at 1.7 and 2.6 times the measured."}, "notes": ["BoltzTraP2 interpolated the bands from 195 irreducible k-points. The sums over the Fermi surface are at 300 K, without spin–orbit coupling. The plasma frequency is Drude's, unscreened. All electrons are taken to have one mean free path λ, which isn't calculated. Correlations that make electrons heavier are left out.", "These are the figures of the magnetic order that is given, and can change much with that order.", "The remaining notes are on the crystal's structure and ground state.", "r²SCAN puts Eu's filled 4f levels too high, which narrows the gap of a compound of divalent Eu or closes it, and its volume can be 5% too small.", "r²SCAN can choose the wrong magnetic order in a metal."], "caution": "The crystal's structure or ground state is in some doubt; see the notes after the results.", "structure": {"origin_choice": 2, "cell": {"a": 10.522, "c": 6.765}, "sites": [["Eu", "4a", 0, 0.75, 0.125], ["Zn", "4b", 0, 0.25, 0.375], ["Zn", "8d", 0, 0, 0.5], ["Zn", "32i", 0.1222, 0.0436, 0.1796]], "relaxed_in": "r²SCAN", "starting_structure": "a calculated one from the Materials Project"}, "values": {"plasma_frequency_eV": 3.67, "rms_fermi_velocity_1e5_m_per_s": 6.48, "resistivity_times_mean_free_path_1e-16_ohm_m2": 25.2, "lowest_plasma_frequency_eV": 3.33, "highest_plasma_frequency_eV": 3.82, "resistivity_times_mean_free_path_along_best_axis_1e-16_ohm_m2": 23.4, "resistivity_times_mean_free_path_along_worst_axis_1e-16_ohm_m2": 30.1}, "ground_state": {"method": "r²SCAN", "program": "dft", "energy_above_hull_meV_per_atom": 0, "magnetic_order": "antiferromagnetic", "kind_of_order_is_decided_in_this_method": false}, "notes_on_the_results": {"notes": ["The plasma frequency is 3.82 eV in the ab plane and 3.33 along c, with a root mean square of 3.67. On their own k-mesh, these sums have 0.19 states per eV and atom at the Fermi level.", "The resistivity times λ is 23.4 × 10⁻¹⁶ Ω m² in the ab plane and 30.1 along c, with a harmonic mean of 25.2.", "The remaining notes are on the crystal's structure and ground state.", "The magnetic order is undecided, since the lowest states are too close to rank with confidence."]}, "run_times": {"this_property": ["r²SCAN single point with band energies, 5 runs (24 atoms, 256 k-points, spin-polarised): from 60 s (bands at 36 k-points) to 5.2 min (bands at 320 k-points) on 16 vCPUs (AMD EPYC), summing to 14 min.", "BoltzTraP2, band interpolation and Boltzmann transport, 3 runs (24 atoms, 28 bands): from 8 s (36 irreducible k-points) to 11 s (195 irreducible k-points) on 4 vCPUs (AMD EPYC), summing to 29 s.", "Together these used 3.8 vCPU-hours."]}}